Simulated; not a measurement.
{"formula": "Mn2NiAl", "space_group": "I-4m2", "property": "relaxed structure and formation energy", "method": {"name": "r²SCAN", "program": "dft", "known_error": "On magnetic metals in our tests, it missed measured formation enthalpies by 0.08 eV per atom and volumes by 2% on average. Its competing phases and elements may have used any of our builds. Put on one zero, their energies agreed within 0.13 meV per atom in nine of ten, but about one magnetic run in fifty ended in another state."}, "notes": ["A learned potential took the relaxation's first steps, and DFT finished it. No distortion of lower symmetry was looked for, except any that an order of spins or orbitals brings, so the crystal may be unstable against one.", "The hull is built from a list of measured and predicted phases of these elements, in the same method. Most of those were relaxed by a learned potential and then loosely by DFT, which in a few left the potential's cell as it was.", "In our tests the cohesive energies of 22 transition metals missed by 0.4 eV per atom on average, and a compound carries its elements' errors in proportion.", "The states at the Fermi level are averaged over about 0.1 eV.", "A label such as Mn1 counts that element's sites, in the structure's order.", "The formation energy is relative to antiferromagnetic δ-Mn (lower in r²SCAN than its usual form), ferromagnetic fcc Ni and fcc Al.", "r²SCAN can give a metal moments that are too large, or that the real one lacks, and can choose the wrong order.", "r²SCAN's large moments on Mn made several metals' volumes over 5% too large in our tests."], "values": {"formation_energy_eV_per_atom": -0.316, "energy_above_hull_meV_per_atom": 31, "cohesive_energy_eV_per_atom": 3.99, "band_gap_eV": 0.0, "states_at_fermi_level_per_eV_per_atom": 0.35, "unenhanced_sommerfeld_coefficient_mJ_per_K2_per_mol_of_atoms": 0.82, "density_g_per_cm3": 6.42, "volume_Å3_per_atom": 12.65, "magnetic_order": "ferrimagnetic", "kind_of_order_is_decided_in_this_method": true, "net_moment_μB_per_formula_unit": 0.86, "dimensions_of_bonding": 3, "is_polar": false, "nearest_neighbours_Å": {"Mn–Al": 2.57, "Mn–Mn": 2.57, "Mn–Ni": 2.57}, "neighbours": {"Mn1": "4 Mn at 2.57 Å, 4 Al at 2.57 Å and 4 Ni at 2.72 Å [cuboctahedron]", "Mn2": "4 Mn at 2.57 Å, 4 Ni at 2.57 Å and 4 Al at 2.72 Å [cuboctahedron]", "Ni": "8 Mn (4 at 2.57 and 4 at 2.72 Å) and 4 Al at 2.57 Å [cuboctahedron]", "Al": "8 Mn (4 at 2.57 and 4 at 2.72 Å) and 4 Ni at 2.57 Å [cuboctahedron]"}, "shortest_distances_of_other_pairs_Å": {"Ni–Ni": 3.85, "Al–Al": 3.85}, "lowest_mixture_of_other_formulas": [{"formula": "Mn3Al", "space_group": "I4/mmm", "share_of_atoms": 0.5, "formation_energy_eV_per_atom": -0.186, "structure_is_from": "our own calculations"}, {"formula": "Ni2MnAl", "space_group": "I4/mmm", "share_of_atoms": 0.5, "formation_energy_eV_per_atom": -0.505, "structure_is_by_analogy": true}], "energy_above_that_mixture_meV_per_atom": 30}, "structure": {"cell": {"a": 3.851, "c": 6.821}, "sites": [["Mn", "2a", 0, 0, 0], ["Mn", "2c", 0, 0.5, 0.25], ["Ni", "2b", 0, 0, 0.5], ["Al", "2d", 0, 0.5, 0.75]], "relaxed_in": "r²SCAN", "before_relaxation": {"source": "a calculated one from the Alexandria database", "space_group": "I-4m2", "cell": {"a": 3.813, "c": 6.715}, "sites": [["Mn", "2a", 0, 0, 0], ["Mn", "2c", 0, 0.5, 0.25], ["Ni", "2b", 0, 0, 0.5], ["Al", "2d", 0, 0.5, 0.75]]}}, "notes_on_the_results": {"notes": ["The crystal lies 31 meV per atom above another structure of this formula, one from our own calculations in space group P4/nmm. That structure has a formation energy of −0.346 eV per atom and 12.9 Å³ per atom, and is listed with 8 atoms in its primitive cell. On its own mesh of k-points, that structure's gap is zero in r²SCAN."]}, "run_times": {"relaxation_and_ground_state": ["The learned potential PET-OMat, first guess at the structure, which DFT may not use (4 atoms): 12 s on 4 vCPUs (AMD EPYC).", "r²SCAN single point, 16 runs (spin-polarised): from 5 s (4 atoms, 200 k-points) to 16 s (8 atoms, 500 k-points, light settings) on 4 vCPUs, summing to 2.7 min.", "r²SCAN single point, 11 runs (spin-polarised, light settings): from 6 s (8 atoms, 500 k-points) to 12 s (16 atoms, 250 k-points) on 16 vCPUs (AMD EPYC), summing to 1.7 min.", "r²SCAN relaxation, 7 runs (4 atoms, spin-polarised): from 11 s (9×9×9 k-mesh, 4 steps) to 36 s (800 k-points, 13 steps) on 4 vCPUs, summing to 2.3 min.", "r²SCAN relaxation, 6 runs (spin-polarised): from 10 s (8 atoms, 378 k-points, 2 steps) to 43 s (4 atoms, 16×16×16 k-mesh, 7 steps) on 16 vCPUs, summing to 2.6 min.", "r²SCAN single point with band energies (4 atoms, 4,500 k-points, bands at 349 k-points, spin-polarised): 15 s on 16 vCPUs (AMD EPYC).", "Together these used 94 vCPU-minutes."]}}